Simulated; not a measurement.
{"formula": "InGa3Sn3", "space_group": "R-3", "property": "Bader charges", "method": {"name": "r²SCAN, with Bader's analysis of the density", "program": "our DFT code", "known_error": "In our tests on over 100 crystals, our DFT code's and VASP's mean charges of an element differed by 0.01 e in the median, and by about 0.3 e at most, in perchlorates, where our DFT code's match a calculation with all the electrons."}, "notes": ["A Bader charge is not an oxidation state: in a salt it's usually smaller, and in an alloy it also counts how the atoms share the space.", "Our own script averages the atoms' charges, and gives any maximum of the density on a bond between two like atoms of a non-metal or metalloid to those atoms.", "Electrons between the atoms, as in an electride, count as an atom's unless the density has a maximum there.", "The values leave out spin–orbit coupling.", "The remaining notes are on the crystal's structure and ground state.", "r²SCAN puts grey tin, the reference for Sn, about 0.1 eV per atom too far below white tin, the metal (against the real difference in Mehl et al., arXiv:2010.07168). So a metal's formation energy can be about 0.1 eV too high for each Sn atom, as our fit to measured intermetallics also finds, with a wide scatter. That changes its energy above the hull only where elemental Sn is a competing phase."], "structure": {"cell": {"a": 6.276, "c": 29.594}, "sites": [["In", "6c", 0, 0, 0.1678], ["Ga", "18f", 0.0057, 0.2483, 0.5544], ["Sn", "18f", 0.0043, 0.4152, 0.3782]], "relaxed_in": "r²SCAN", "starting_structure": "a calculated one from the Alexandria database"}, "values": {"mean_charges_e": {"In": 0.25, "Ga": -0.12, "Sn": 0.04}, "mean_basin_volumes_Å3": {"In": 23.7, "Ga": 20.7, "Sn": 27.5}}, "ground_state": {"method": "r²SCAN", "program": "our DFT code", "energy_above_hull_meV_per_atom": 136, "magnetic_order": "none"}, "run_times": {"this_property": ["Our DFT code, r²SCAN single point with Bader charges (14 atoms, 256 k-points): 17 s on 16 vCPUs (Intel Xeon)."]}}